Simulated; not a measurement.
{"material": "amorphous SiO₂/largely crystalline HfO₂ with an oxide layer of 75% Li and 25% Ga", "family": "dipole layers between amorphous silica and largely crystalline hafnia", "design": {"dopant": "Li", "codopant": "Ga", "share": 25}, "added_cations_1e14_per_cm2": {"Ga": 1.81, "Li": 5.44}, "method": "Learned potentials made this structure. NEP89 quenched the two films, and PET-MAD relaxed them, and then, with every mass set to 25 u, melted the middle of the stack at 5000 K, held it at 3200 K for 4.5 ps, cooled it to 1400 K in 9 ps and then to 100 K, and relaxed it. r²SCAN at 500 eV (PAW, Γ point, dipole correction) then relaxed it for up to 12 steps, towards 0.12 eV/Å. Atoms tagged 0 stayed where the potentials put them, and those tagged 2 moved as one body. The undoped stacks' and crystalline oxides' values were calculated beforehand in the DFT code, with the same PAW files. A threshold shift is the vacuum step of a blank, which is the same stack with a layer of HfO₂, less this stack's.", "check_against_measurements": "This method missed its check: for six elements, differences between mean shifts were 0.32 V off, where 0.25 was allowed and predicting no change gives 0.44. That supports a large change's direction, and not its size. The other quantities are unchecked. No measured shift was compared for Ga. No measured shift was compared for Li.", "limits": "There is no silicon channel, gate metal or fixed charge, and the layer was put at the interface by hand. The potentials have no explicit long-range electrostatics. PET-MAD's energies favour large dipoles more than r²SCAN's do, so it probably exaggerates differences between layers. The slab's free faces can set its gap. The melt's height is fixed by an assumed volume for each oxide, which the added thickness mostly repeats.", "note": "This is one small glass. Its step scatters from glass to glass by 0.6 to 1.2 V, depending on the layer, so only the mean of many is a prediction. A state's shares are as the DFT code divides it among the atoms, and another division would give other shares.", "zero_of_the_shifts": "The blank only adds HfO₂ to HfO₂, which should shift nothing, yet its vacuum step lies 0.26 ± 0.05 V from that of the stack with no layer, for an unknown cause. So the zero of these shifts is unsure by about that much, and those from the blank were mostly more negative than the measured ones.", "threshold_shift_of_all_cells_V": {"mean": -0.715, "standard_error": 0.075, "cells": 126, "mean_from_the_stack_with_no_layer": -0.449}, "r2SCAN": {"vacuum_step_hafnia_less_silica_eV": -0.136, "slab_gap_eV": 3.941, "highest_filled_state_shares": {"O": 0.95, "Si": 0.0, "Hf": 0.05, "Ga": 0.0, "Li": 0.0}, "lowest_empty_state_shares": {"O": 0.6, "Si": 0.15, "Hf": 0.08, "Ga": 0.08, "Li": 0.08}, "threshold_shift_V": -0.966, "largest_force_left_eV_per_angstrom": 0.28, "dopants": {"Ga": {"effective_coordination_number": 4.07, "oxygen_bond_angstrom": 1.858, "share_of_its_oxygens_on_Si": 0.44, "share_of_its_oxygens_on_Hf": 0.78}, "Li": {"effective_coordination_number": 2.84, "oxygen_bond_angstrom": 1.963, "share_of_its_oxygens_on_Si": 0.71, "share_of_its_oxygens_on_Hf": 0.71}}, "Si_O_Si_bridges": 37, "oxygens_on_one_Si": 22, "O_O_bonds": 0}, "structure_from_the_learned_potentials": {"cell_angstrom": [10.5, 10.5, 28.0], "elements": "O Si O Si O O Si Si O Si O Si O O O O Si O O O O Si Si O O O Si O O O O O Si O O O O Si O O O O Si O O Si Si Si O O O Si O O Si O O O O O O Si Si O O O O O Si Si Si Si O O O O O Hf O Hf O Hf O O O O Hf O O O Hf O O O Hf Hf O O O O O Hf O O O Hf O O O O O Hf Hf Hf Hf Hf Hf O O Hf O O O O Hf Hf O Hf O O Hf O Hf O O O O Hf Hf Hf O O O O O Ga Li Li O O Li Li O Ga Li Li O O", "tags": "11000111100000111010100001100110101010001001010000001100100111111111110012121112111122121221121111122122122212211212212221221212222211112212121111111111111111", "positions_angstrom": [[5.547, 9.155, 12.788], [8.64, 1.73, 14.515], [5.775, 4.204, 5.669], [0.482, 7.724, 6.312], [7.397, 4.171, 7.679], [2.855, 3.708, 10.068], [5.746, 0.881, 10.149], [6.516, 3.544, 16.184], [7.649, 2.622, 15.408], [7.151, 4.893, 6.232], [1.87, 5.605, 8.548], [2.647, 4.184, 8.558], [4.549, 8.046, 6.57], [10.038, 4.964, 7.544], [6.551, 2.287, 9.662], [6.83, 5.102, 10.449], [6.304, 6.531, 10.0], [0.224, 9.252, 5.768], [7.513, 7.657, 9.834], [6.677, 8.81, 7.683], [4.319, 0.363, 9.505], [1.114, 0.074, 6.22], [10.056, 5.0, 5.912], [2.691, 8.866, 8.473], [0.391, 0.531, 7.589], [1.301, 4.298, 12.272], [2.356, 3.362, 11.564], [0.072, 7.45, 7.888], [1.223, 1.496, 5.439], [10.202, 6.062, 10.098], [0.088, 0.107, 12.313], [8.544, 4.627, 5.408], [3.112, 9.744, 9.786], [0.797, 4.043, 5.432], [1.575, 1.934, 11.558], [3.434, 2.932, 5.724], [6.841, 10.206, 9.957], [5.918, 7.465, 7.201], [4.088, 4.281, 7.822], [10.306, 6.548, 5.43], [5.414, 1.124, 14.434], [8.363, 1.619, 7.774], [0.286, 5.98, 8.568], [9.861, 2.626, 13.896], [2.669, 10.062, 6.274], [9.097, 0.182, 17.004], [9.507, 0.617, 8.396], [7.537, 9.067, 9.029], [5.611, 6.534, 8.493], [2.092, 7.518, 6.26], [8.942, 9.605, 8.501], [4.738, 3.371, 6.626], [9.37, 8.145, 11.726], [9.935, 1.168, 9.903], [7.131, 2.637, 8.163], [1.788, 3.089, 7.686], [2.964, 2.957, 15.76], [5.706, 2.26, 7.396], [6.842, 6.506, 6.264], [1.136, 1.066, 16.578], [3.524, 8.892, 11.085], [2.553, 1.331, 15.925], [4.528, 8.113, 12.11], [5.278, 7.025, 11.172], [3.752, 3.323, 12.391], [5.658, 2.728, 17.31], [5.549, 1.318, 11.676], [1.674, 10.376, 10.105], [0.636, 0.75, 10.938], [10.268, 6.8, 11.612], [1.808, 2.898, 6.048], [3.081, 8.616, 6.908], [3.719, 7.431, 13.365], [2.054, 9.016, 22.588], [0.363, 3.945, 17.279], [5.554, 9.014, 22.584], [1.612, 5.409, 14.864], [0.035, 4.531, 13.826], [2.718, 1.018, 14.344], [3.805, 2.616, 22.15], [3.709, 0.656, 16.877], [1.423, 8.92, 17.269], [5.193, 8.984, 15.888], [7.175, 4.82, 16.881], [3.807, 4.086, 20.759], [7.306, 4.085, 20.768], [4.374, 1.808, 18.461], [2.063, 6.573, 22.532], [5.852, 7.706, 18.016], [0.304, 4.089, 20.772], [7.304, 2.612, 22.155], [9.443, 5.661, 12.511], [8.979, 5.365, 18.919], [9.054, 6.572, 22.54], [3.966, 6.576, 18.465], [0.774, 1.815, 18.5], [2.381, 5.37, 18.848], [9.385, 5.358, 15.209], [3.215, 8.427, 18.153], [2.058, 3.764, 22.58], [7.308, 1.36, 20.568], [9.321, 9.33, 13.304], [3.812, 6.614, 20.574], [0.296, 1.363, 20.573], [3.762, 5.816, 16.623], [5.557, 5.203, 21.056], [0.302, 9.334, 20.774], [7.307, 6.612, 20.577], [9.381, 1.358, 18.06], [3.803, 9.334, 20.767], [9.052, 3.763, 22.588], [7.084, 8.544, 16.211], [4.254, 2.606, 14.154], [3.806, 7.865, 22.161], [9.84, 5.732, 17.114], [0.304, 7.868, 22.168], [9.054, 5.204, 21.064], [1.747, 0.103, 18.884], [5.555, 1.32, 22.52], [7.304, 7.864, 22.164], [3.803, 1.359, 20.568], [1.225, 7.028, 12.231], [7.306, 9.332, 20.77], [5.556, 6.57, 22.534], [1.828, 7.328, 14.174], [0.303, 2.616, 22.158], [7.548, 10.231, 17.029], [5.555, 10.448, 21.051], [0.306, 6.615, 20.582], [9.052, 9.015, 22.592], [2.053, 10.451, 21.057], [5.552, 3.762, 22.581], [2.262, 4.512, 17.02], [0.884, 6.964, 17.142], [9.353, 0.547, 15.39], [8.291, 7.169, 17.075], [2.052, 1.324, 22.525], [9.052, 10.452, 21.058], [7.164, 6.133, 18.458], [2.057, 5.205, 21.058], [8.002, 0.734, 13.329], [9.05, 1.321, 22.531], [10.008, 9.41, 17.33], [5.443, 5.249, 18.985], [2.602, 2.806, 18.294], [6.201, 0.299, 13.051], [5.73, 3.667, 10.874], [4.648, 5.806, 15.019], [7.813, 8.464, 14.382], [10.47, 8.132, 14.287], [8.565, 4.988, 10.869], [3.962, 9.692, 14.71], [2.256, 8.856, 15.48], [4.707, 9.378, 17.613], [8.797, 6.789, 14.23], [1.02, 1.298, 13.459], [5.476, 4.007, 14.963], [5.291, 0.069, 18.873]]}, "structure_after_r2SCAN": {"cell_angstrom": [10.5, 10.5, 28.0], "elements": "O Si O Si O O Si Si O Si O Si O O O O Si O O O O Si Si O O O Si O O O O O Si O O O O Si O O O O Si O O Si Si Si O O O Si O O Si O O O O O O Si Si O O O O O Si Si Si Si O O O O O Hf O Hf O Hf O O O O Hf O O O Hf O O O Hf Hf O O O O O Hf O O O Hf O O O O O Hf Hf Hf Hf Hf Hf O O Hf O O O O Hf Hf O Hf O O Hf O Hf O O O O Hf Hf Hf O O O O O Ga Li Li O O Li Li O Ga Li Li O O", "tags": "11000111100000111010100001100110101010001001010000001100100111111111110012121112111122121221121111122122122212211212212221221212222211112212121111111111111111", "positions_angstrom": [[5.406, 9.13, 12.712], [8.83, 1.707, 14.304], [5.775, 4.204, 5.669], [0.482, 7.724, 6.312], [7.397, 4.171, 7.679], [2.982, 3.634, 9.991], [5.765, 0.878, 10.244], [6.664, 3.529, 15.863], [7.879, 2.627, 15.199], [7.151, 4.893, 6.232], [1.87, 5.605, 8.548], [2.647, 4.184, 8.558], [4.549, 8.046, 6.57], [10.038, 4.964, 7.544], [6.524, 2.274, 9.67], [6.827, 5.077, 10.392], [6.311, 6.52, 9.99], [0.224, 9.252, 5.768], [7.504, 7.664, 9.843], [6.677, 8.81, 7.683], [4.334, 0.312, 9.64], [1.114, 0.074, 6.22], [10.056, 5.0, 5.912], [2.691, 8.866, 8.473], [0.391, 0.531, 7.589], [1.267, 4.263, 11.965], [2.434, 3.336, 11.471], [0.072, 7.45, 7.888], [1.223, 1.496, 5.439], [10.23, 6.029, 10.09], [0.199, 0.108, 12.263], [8.544, 4.627, 5.408], [3.102, 9.699, 9.812], [0.797, 4.043, 5.432], [1.726, 1.876, 11.485], [3.434, 2.932, 5.724], [6.864, 10.208, 9.987], [5.918, 7.465, 7.201], [4.088, 4.281, 7.822], [10.306, 6.548, 5.43], [5.72, 0.971, 14.457], [8.363, 1.619, 7.774], [0.286, 5.98, 8.568], [10.066, 2.601, 13.722], [2.669, 10.062, 6.274], [9.283, 0.166, 16.795], [9.507, 0.617, 8.396], [7.537, 9.067, 9.029], [5.611, 6.534, 8.493], [2.092, 7.518, 6.26], [8.942, 9.605, 8.501], [4.738, 3.371, 6.626], [9.521, 8.126, 11.674], [9.961, 1.193, 9.886], [7.131, 2.637, 8.163], [1.788, 3.089, 7.686], [3.281, 2.826, 15.445], [5.706, 2.26, 7.396], [6.842, 6.506, 6.264], [1.383, 0.999, 16.289], [3.4, 8.738, 11.064], [2.823, 1.23, 15.625], [4.442, 8.0, 12.086], [5.255, 6.954, 11.152], [3.832, 3.415, 12.267], [5.856, 2.72, 17.022], [5.601, 1.28, 11.806], [1.664, 10.352, 10.031], [0.692, 0.762, 10.889], [10.262, 6.696, 11.638], [1.808, 2.898, 6.048], [3.081, 8.616, 6.908], [3.703, 7.293, 13.355], [2.296, 9.014, 22.264], [0.633, 3.919, 17.074], [5.796, 9.012, 22.26], [1.76, 5.166, 14.765], [0.173, 4.526, 13.631], [2.993, 0.909, 14.041], [4.047, 2.615, 21.826], [3.909, 0.566, 16.654], [1.675, 9.185, 17.06], [5.37, 8.909, 15.661], [7.216, 4.893, 16.473], [4.049, 4.084, 20.436], [7.548, 4.083, 20.444], [4.604, 1.777, 18.182], [2.305, 6.571, 22.209], [6.091, 7.682, 17.754], [0.546, 4.087, 20.448], [7.545, 2.61, 21.831], [9.324, 5.567, 12.416], [9.216, 5.34, 18.585], [9.295, 6.57, 22.216], [4.167, 6.545, 18.134], [0.959, 1.923, 18.207], [2.576, 5.37, 18.487], [9.59, 5.377, 15.053], [3.39, 8.405, 17.891], [2.3, 3.763, 22.256], [7.55, 1.358, 20.245], [9.471, 9.325, 13.251], [4.054, 6.613, 20.25], [0.538, 1.361, 20.25], [3.966, 5.8, 16.275], [5.799, 5.202, 20.732], [0.544, 9.333, 20.451], [7.549, 6.611, 20.254], [9.59, 1.424, 17.743], [4.045, 9.332, 20.444], [9.294, 3.762, 22.264], [7.248, 8.518, 16.037], [4.571, 2.363, 13.801], [4.047, 7.864, 21.837], [10.189, 5.8, 16.872], [0.546, 7.866, 21.844], [9.296, 5.203, 20.74], [1.994, 0.172, 18.597], [5.797, 1.319, 22.196], [7.546, 7.863, 21.84], [4.045, 1.358, 20.245], [1.114, 6.727, 12.523], [7.548, 9.33, 20.446], [5.798, 6.568, 22.21], [1.845, 7.286, 14.419], [0.544, 2.615, 21.834], [7.74, 10.213, 16.816], [5.797, 10.446, 20.727], [0.548, 6.613, 20.259], [9.294, 9.014, 22.268], [2.294, 10.45, 20.733], [5.794, 3.761, 22.257], [2.556, 4.398, 16.663], [1.19, 7.111, 16.572], [9.529, 0.484, 15.158], [8.55, 7.142, 16.779], [2.294, 1.323, 22.201], [9.294, 10.45, 20.734], [7.389, 6.074, 18.115], [2.299, 5.203, 20.734], [8.165, 0.733, 13.118], [9.292, 1.32, 22.207], [10.214, 9.434, 17.225], [5.652, 5.233, 18.67], [2.85, 2.763, 17.99], [6.412, 0.071, 13.079], [5.514, 3.806, 10.787], [4.703, 5.723, 14.554], [7.827, 8.509, 14.128], [10.57, 8.237, 14.338], [8.557, 4.885, 10.812], [4.149, 9.476, 14.405], [2.468, 9.031, 15.264], [4.88, 9.361, 17.357], [8.658, 6.645, 14.077], [1.206, 1.244, 13.375], [5.666, 3.872, 14.584], [5.537, 0.043, 18.579]]}, "run_times": ["melt and quench of 2 cells with the learned potential PET-MAD, 64 runs (158 atoms): 2,067 to 6,569 s each on 4 vCPUs (AMD EPYC, Intel Xeon).", "r²SCAN relaxation, 126 runs (158 atoms): 96 to 869 s each on 16 vCPUs (AMD EPYC, Intel Xeon).", "HSE06 single point, 4 runs (158 atoms): 362 to 880 s each on 16 vCPUs (AMD EPYC, Intel Xeon)."]}